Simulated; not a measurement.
{"formula": "V2WCo9", "space_group": "R3m", "property": "magnetic ground state among collinear orders", "method": {"name": "r²SCAN", "program": "dft", "known_error": "On metals of V to Ni other than oxides and halides in our tests, it told rightly whether a magnet has a net moment or is an antiferromagnet in 82 of 96, made strong magnets' net moments 14% too large on average, and gave moments to 13 of 22 that have no magnetic order. Its competing phases and elements may have used any of our builds. Put on one zero, their energies agreed within 0.13 meV per atom in nine of ten, but about one magnetic run in fifty ended in another state."}, "notes": ["The moments are spins alone, and a site's is that within a sphere whose radius is about 0.4 of its atom's shortest bond.", "A label such as V1 counts that element's sites, in the structure's order.", "The values with spin–orbit coupling rest on a further run, with no atom moved and the spins started along c. All the others leave it out.", "Moments that are too large can reverse the polarisation's sign, as they do in iron.", "r²SCAN puts the magnetic metals Cr, Fe and Co too low in energy beside many of their compounds, so one that has been made can seem unstable, most of all where that element is among its competing phases.", "In our tests r²SCAN made most magnetic metals' net moments too large, a few by over half. A weak moment can be several times too large, and even a large one may not be real."], "caution": "Some of these results are doubtful; see the notes after them.", "values": {"magnetic_order": "ferrimagnetic", "kind_of_order_is_decided_in_this_method": true, "net_moment_μB_per_formula_unit": 4.77, "magnetisation_T": 0.42, "site_moments_μB": {"V1": -1.04, "V2": -1.04, "W": -0.32, "Co1": 0.84, "Co2": 1.02, "Co3": 0.93}, "spin_polarisation_at_fermi_level_percent": -82, "with_spin_orbit": {"sizes_of_spin_moments_μB": {"V": 1.04, "W": 0.31, "Co": {"from": 0.85, "to": 1.03}}, "net_spin_moment_μB_per_formula_unit": 4.81}, "without_it_on_the_same_k_points": {"sizes_of_spin_moments_μB": {"V": 1.04, "W": 0.32, "Co": {"from": 0.84, "to": 1.02}}, "net_spin_moment_μB_per_formula_unit": 4.79}, "list_of_orders": [{"order": "the ground state's order (spins opposed in none of the Co3–Co3 pairs at 2.44 Å, all of the Co1–V1 pairs at 2.45 Å, none of the Co1–Co1 pairs at 2.45 Å, none of the Co2–Co3 pairs at 2.46 Å and none of the Co1–Co2 pairs at 2.48 Å)", "energy_meV_per_magnetic_atom": 0}, {"order": "spins opposed in none of the Co3–Co3 pairs at 2.44 Å, all of the Co1–V1 pairs at 2.45 Å, none of the Co1–Co1 pairs at 2.45 Å, none of the Co2–Co3 pairs at 2.46 Å and all of the Co1–Co2 pairs at 2.48 Å (0.7 μB on V)", "energy_meV_per_magnetic_atom": 15.3}, {"order": "spins opposed in none of the Co3–Co3 pairs at 2.44 Å, all of the Co1–V1 pairs at 2.45 Å, none of the Co1–Co1 pairs at 2.45 Å, all of the Co2–Co3 pairs at 2.46 Å and none of the Co1–Co2 pairs at 2.48 Å (0.4 μB on V)", "energy_meV_per_magnetic_atom": 24}]}, "structure": {"cell": {"a": 5.008, "c": 18.216}, "sites": [["V", "3a", 0, 0, 0], ["V", "3a", 0, 0, 0.2182], ["W", "3a", 0, 0, 0.4378], ["Co", "9b", 0.1632, 0.8368, 0.774], ["Co", "9b", 0.1681, 0.8319, 0.5524], ["Co", "9b", 0.1712, 0.8288, 0.3286]], "relaxed_in": "r²SCAN", "starting_structure": "a calculated one from the Materials Project"}, "ground_state": {"method": "r²SCAN", "program": "dft", "energy_above_hull_meV_per_atom": 68}, "notes_on_the_results": {"notes": ["By their coarse meshes of k-points, the list's energies can be several meV off.", "The polarisation is averaged over about 0.1 eV, and is negative since it favours the minority spin.", "Spins are opposed in all of the Co1–V1 pairs at 2.45 Å and in none of the Co1–Co1 pairs at 2.45 Å.", "This is the lowest state found from 80 collinear starts. The list's distances and energies, per V or Co atom, are from rougher runs with fewer k-points, on the structure relaxed from parallel spins. Some spins of a parallel start turned over by themselves, so there is no relaxed parallel state to compare with. The list leaves out further states, from +44 up."]}}